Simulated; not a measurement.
{"formula": "Y2ZnGa3", "space_group": "Imm2", "property": "optical response and colour of a metal", "method": {"name": "r²SCAN", "program": "dft", "known_error": "In our tests on 21 metals, its reflectance near 633 nm missed the measured one by 4 percentage points in the median, but by 19 to 28 in copper, TiN and AuAl₂, and in an earlier test by 38 in VN."}, "notes": ["The spectrum is that of independent particles, without local fields or spin–orbit coupling. The free electrons' damping isn't calculated, but taken as 0.1 eV. The transitions between bands are smeared by 0.1 eV, and their lifetimes, which would smooth peaks and dips, are left out.", "A reflectance is a flat surface's at normal incidence, and the colour is that of its mirror reflection in daylight. They and ε are means over polarisations. The film is free-standing and has that mean ε, and the sunlight is AM1.5G. The sphere is far smaller than the wavelength, and a value for a range is a mean over photon energy. The dip is the lowest clear local minimum from 390 to 750 nm, and its place is only rough.", "The lowest plasmon is taken as the first energy at which ε₁ rises through zero with an ε₂ under 2, or under 5 if that zero is sharp. The strongest peak of energy loss can lie far higher. Over 8 eV ε₁ often grazes zero, so the plasmon can be many eV wide, and another zero could have counted. Its energy hasn't been tested against measurement."], "values": {"unscreened_plasma_energy_of_free_electrons_eV": 4.63, "least_unscreened_plasma_energy_over_polarisations_eV": 4.46, "polarisation_of_plasmon_and_onset": "none, as they are those of the mean ε", "lowest_plasmon_eV": 14.09, "interband_onset_eV": null, "reflectance_percent": {"450 nm": 48, "550 nm": 46, "633 nm": 47, "650 nm": 49}, "permittivity_at_633_nm": {"ε1": 0.63, "ε2": 15}, "dip_in_reflectance": {"wavelength_nm": 520, "reflectance_percent": 45}, "interband_ε2": {"0.5 eV": 43, "0.75 eV": 19, "1 eV": 16, "1.25 eV": 15, "1.5 eV": 20, "2 eV": 14, "3 eV": 14, "5 eV": 9.3}, "colour_CIELAB": {"L*": 73, "a*": 2, "b*": -2, "C*": 3}, "sunlight_absorbed_by_an_opaque_piece_percent": 45, "daylight_through_a_10_nm_film_percent": 30, "width_of_hyperbolic_range_eV": 0.0, "absorption_of_a_small_sphere_in_water_um2_per_um3": {"400 to 700 nm": 16, "700 to 1350 nm": 6.7}, "mean_interband_ε2_from_800_to_2500_nm": 20}, "structure": {"cell": {"a": 4.315, "b": 7.521, "c": 7.463}, "sites": [["Y", "4d", 0, 0.2495, 0], ["Zn", "2a", 0, 0, 0.3315], ["Ga", "2a", 0, 0, 0.6635], ["Ga", "2b", 0, 0.5, 0.3348], ["Ga", "2b", 0, 0.5, 0.6699]], "relaxed_in": "r²SCAN", "starting_structure": "a calculated one from the Alexandria database"}, "ground_state": {"method": "r²SCAN", "program": "dft", "energy_above_hull_meV_per_atom": 28, "magnetic_order": "none"}, "notes_on_the_results": {"notes": ["The free electrons' plasma energy is 4.63 eV (4.5 along a, 4.8 along b and 4.6 along c). The mean ε₁ first rises through zero at 1.26 eV, but with an ε₂ of 16 that is too damped to count as a plasmon. The lowest zero that is sharp, or has little loss, is the plasmon at 14.09 eV.", "Up to 8 eV, the mean ε₂ of the transitions between bands has local peaks of 21 at 1.6 eV and 15 at 4.0 eV. It is already over 1 at 0.3 eV, the lowest energy that is looked at, so no onset is given. A clear window, in which it stays under 1 just above the plasmon, is looked for only where the plasmon lies under 5 eV.", "At 633 nm, by axis, ε is −0.26 + 16i along a, 1.3 + 9.6i along b and 0.89 + 18i along c. Depending on the polarisation, it reflects 51% along a, 39% along b and 52% along c, a contrast of 13 points.", "Between 0.5 and 5 eV, a small sphere of it in water absorbs with its most prominent peak at 1.01 eV, where its cross-section for each volume is 7.9 μm² per μm³ and ε is −2.1 + 9.8i for the polarisation that absorbs most. By 5 eV that cross-section has risen further, to 59. The sphere's plasmon needs ε₁ near −3.5 and a small ε₂.", "From 2.55 eV to 4.02 eV, ε₁ is negative for one polarisation and positive for another, and that is the widest of several such stretches. But to count as hyperbolic it has to be larger in size than ε₂ in both, and no such range is 0.05 eV wide. Within that stretch it comes nearest at 3.68 eV, where ε is 5.2 + 15i along a, −3.3 + 8.6i along b and 5.1 + 14i along c."]}, "run_times": {"this_property": ["r²SCAN single point with independent-particle optics (6 atoms, 500 k-points, 250-point k-mesh for the optics, 84 bands, k·p interpolation between the k-points): 79 s on 4 vCPUs (AMD EPYC)."]}}